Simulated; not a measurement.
{"formula": "LaSnTe", "space_group": "I4/mmm", "property": "orbital make-up of the electronic states", "method": {"name": "r²SCAN+rVV10, with Löwdin's projections of the states", "program": "our DFT code", "known_error": "In our tests on 61 crystals, our DFT code and VASP agreed within 0.05 eV on a centre and 1 point on a share nine times in ten, but another choice of orbitals often changes a share by 10 to 60% of itself, and typically moves a centre by 0.1 eV, or by 0.3 for an early metal's d and 0.7 for a metal's p."}, "notes": ["Our DFT code projects the states on free atoms' orbitals, made orthogonal by Löwdin's method, and our own script averages over energy, so counts and shares are approximate.", "A shell's centre is the mean energy of the middle 80% of its filled states, over all its element's atoms, and its marks are the means around their 10% and 90% points. Its count includes its share of the bonds, so a formally empty shell has one too.", "Energies are from the Fermi level, and states are counted down to −12 eV, or −17 for La 5d, Sn 5s, Sn 5p, Te 5s and Te 5p. A shell may have gaps between its marks, so its centre is a mean and needn't be a level. Weight in a distant band can pull a mark far out, and the centre too.", "Densities of states are of both spins, and are converged to about 5%, except beside narrow peaks and in dips. Those at the Fermi level are averaged over about 0.1 eV, so beside a steep edge they take in its tail.", "The rest of the states lies in shells that aren't named, such as most elements' outer s, or in no orbital, as between the atoms. Most metals' empty p shells aren't projected on, so their neighbours' counts and shares take in part of that weight.", "The d shell of La is wide enough to take in part of the neighbours' states, so its weight in the filled states and at the Fermi level can be too high.", "The f shell of La is empty in the free atom, so its count is mixed in from other states, and its weight in the filled states and at the Fermi level depends much on the projection.", "These states are calculated without spin–orbit coupling, which would split Sn 5p and Te 5p."], "values": {"filled_shells": {"La 5d": {"electrons_per_atom": 2.0, "centre_eV": null, "lower_mark_eV": null, "upper_mark_eV": -0.4}, "La 4f": {"electrons_per_atom": 0.2, "centre_eV": -1.45, "lower_mark_eV": -4.2, "upper_mark_eV": -0.2}, "Sn 5s": {"electrons_per_atom": 1.5, "centre_eV": -6.77, "lower_mark_eV": -8.9, "upper_mark_eV": -3.2}, "Sn 5p": {"electrons_per_atom": 2.6, "centre_eV": -1.95, "lower_mark_eV": null, "upper_mark_eV": -0.3}, "Te 5s": {"electrons_per_atom": 1.6, "centre_eV": -10.64, "lower_mark_eV": -11.0, "upper_mark_eV": -10.2}, "Te 5p": {"electrons_per_atom": 4.4, "centre_eV": -2.34, "lower_mark_eV": -3.6, "upper_mark_eV": -1.0}}, "states_at_the_fermi_level_per_eV_per_atom": 0.6, "mean_states_per_eV_per_atom_in_ranges_from_the_fermi_level": {"−1.5 to 0 eV": 0.65, "−0.3 to 0 eV": 0.67, "0 to 0.3 eV": 0.56, "0 to 1.5 eV": 0.25}, "shares_at_the_fermi_level_percent": {"Sn 5p": 45, "La 5d": 34, "Te 5p": 12, "La 4f": 5, "Sn 5s": 2, "the rest": 2}, "states_at_the_fermi_level_per_eV_per_atom_of_its_element": {"La 5d": 0.61, "La 4f": 0.083, "Sn 5s": 0.039, "Sn 5p": 0.8, "Te 5s": 0.003, "Te 5p": 0.22}}, "structure": {"cell": {"a": 4.364, "c": 19.805}, "sites": [["La", "4e", 0, 0, 0.142], ["Sn", "4c", 0, 0.5, 0], ["Te", "4e", 0, 0, 0.312]], "relaxed_in": "r²SCAN+rVV10", "starting_structure": "a calculated one from the Alexandria database"}, "ground_state": {"method": "r²SCAN+rVV10", "program": "our DFT code", "energy_above_hull_meV_per_atom": 54, "magnetic_order": "none"}, "notes_on_the_results": {"notes": ["Part of La 5d lies far down, among the s bands, which pull its lower mark down to −8.2 eV, and can pull its centre too, which comes out at −2.43 eV, so neither is given as a value.", "Part of Sn 5p lies far down, among the s bands, which pull its lower mark down to −6.6 eV, so that isn't given as a value.", "Within 1.5 eV of the Fermi level the density of states, per eV and atom and averaged over about 0.1 eV, is highest (1.00) at the lower end of that range. Within 1.5 eV of the Fermi level it is lowest (0.098) at +1.40 eV."]}, "run_times": {"this_property": ["Our DFT code, r²SCAN+rVV10 single point with density of states (6 atoms, 8×8×8 k-mesh, 16×16×16 k-mesh for the density of states): 14 s on 16 vCPUs (AMD EPYC)."]}}